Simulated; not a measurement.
{"formula": "Ir", "space_group": "Fm-3m", "property": "the elastic constants, and the bulk, shear and Young's moduli", "method": {"name": "small strains, starting from the crystal as relaxed in PBE+D3", "program": "our DFT code", "run_in": "PBE+D3", "as_run": ["Our DFT code strained the relaxed crystal, in PBE+D3."], "in_general": "The cell is strained slightly along each independent direction, its atoms are relaxed, and the elastic constants are read from the stresses, in the ground state's own method and magnetic order. The moduli are Hill's means for a dense polycrystal at 0 K. They say how a perfect crystal gives at first, and nothing of when it yields or breaks. Our DFT code, VASP or ABINIT gives the forces and stresses, and our own scripts fit the constants to them. Outside our DFT code they also relax the atoms, and they correct VASP's stress for its cutoff."}, "notes": ["Our DFT code strained the relaxed crystal, in PBE+D3."], "values": {"bulk_modulus_in_GPa": 376, "shear_modulus_in_GPa": 240, "Young's_modulus_in_GPa": 593}, "structure": {"cell": {"a": 3.84}, "sites": [["Ir", "4a", 0, 0, 0]], "relaxed_in": "PBE+D3", "starting_structure": "a measured one from the Crystallography Open Database"}, "notes_on_the_results": {"notes": ["Elastic constants in GPa (atoms relaxed under strains of about 2%): C₁₁ = 629, C₁₂ = 250, C₄₄ = 281.", "A polycrystal, by Hill's mean: bulk modulus 376 GPa, shear modulus 240 GPa, Young's modulus 593 GPa, Poisson's ratio 0.24."]}, "run_times": {"this_calculation": ["Our DFT code, PBE+D3 relaxation in a fixed cell for the elastic constants, 2 runs (1 atom, 30×30×30 k-mesh, 1 step): 7 to 9 s each on 4 vCPUs (AMD EPYC)."]}}